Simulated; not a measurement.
{"material": "A free film of cubic (Fm-3m) ZrO2 with (100) faces, 6 layers of cations thick, at its crystal's own lattice, with 2 × (H2O taken up) on each face of the cell", "series": ["A free film of ZrO2 with faces that come from the fluorite cube's {100}, 6 layers of cations thick, at its crystal's own lattice, with 2 × (H2O taken up) on each face of the cell. What changes is the phase and its face.", "A free film of cubic (Fm-3m) ZrO2 with (100) faces, 6 layers of cations thick, at its crystal's own lattice, with both faces ended alike. What changes is the ending.", "A free film of a compound in the phase cubic (Fm-3m) with (100) faces, 6 layers of cations thick, at its crystal's own lattice, with 2 × (H2O taken up) on each face of the cell. What changes is the compound.", "A free film of cubic (Fm-3m) ZrO2 with (100) faces, 6 layers of cations thick, at its crystal's own lattice, with n × (H2O taken up) on each face of the cell. What changes is the number n."], "method": "Plane-wave PAW DFT in VASP 6.6.1, with static nuclei and a 600 eV cutoff, on a neutral periodic film of Zr12O28H8 with 14 Å of vacuum and a dipole correction. It was cut from the crystal's r²SCAN+rVV10 structure (indexed on a cell of 5.080, 5.080 and 5.080 Å at 90.0°, 90.0° and 90.0°), with a face of 5.080 × 5.080 Å at 90.0°. Energies are on a 2×2 k-mesh that is shifted off Γ. Levels are on a 2×2 one with Γ, which can miss a band's edge, and so are HSE06's energies, as differences from r²SCAN+rVV10's. One-shot HSE06 is HSE06's energy and levels on r²SCAN+rVV10's orbitals, without self-consistency. There is no vibrational energy, substrate or electrode. The learned potential PET-MAD, with an electrostatic term of ours, relaxed 543 arrangements of a face on 1 cut of the crystal, with the inside held, and then 66 whole films. It also relaxed 2 starts made from the forms that like films take at another thickness or strain, in a smaller cell or in a like compound. With steps from PET-MAD, r²SCAN+rVV10 relaxed 5 structures, and this is the lowest. The others ended +0.00, +0.00, +0.00 and +0.01 eV from it. One that only DFT keeps may have little or no barrier against leaving its phase. No larger cell was searched, and no other phase unless this film or a like one fell into it. Every atom was free, with no symmetry. The other functionals' values are single points on that structure and on its crystal's. By our own marks, a film keeps its phase if at most a twentieth of its middle layers' bonds break, as few are new, and as vectors they lie within 0.11 Å of the crystal's on average. A bond that moves by over 1.2 Å counts as broken.", "known_errors": ["r²SCAN+rVV10's adsorption energies of water, with no vibrations, against 10 heats measured on oxides' powders: 39% off on average (our mark is 25%), and 10 are too large in size; the changes between them are 59% off (mark 50%), and 26 of 33 go the right way. This missed our marks.", "r²SCAN+rVV10's adsorption energies of water and ammonia, with no vibrations, against 6 from thermal desorption off single faces of TiO2 and MgO: 24% off on average (our mark is 25%), and 5 are too large in size; the changes between them are 40% off (mark 50%), and 6 of 6 go the right way. This met our marks.", "r²SCAN+rVV10's surface energies with water, against 7 measured on powders: 62% off on average (our mark is 25%), and 0 are too large in size; the changes between them are 92% off (mark 50%), and 13 of 17 go the right way. This missed our marks.", "The crystals' ionisation energies in HSE06, one-shot or self-consistent, against 9 from photoemission on oxides and GaN: 7% off on average (our mark is 10%), and 3 are too large in size; the changes between them are 71% off (mark 50%), and 24 of 27 go the right way. This missed our marks.", "A search with twice the effort, from another seed, found a lower form, by over 0.02 J/m², in 3 of 34 films with an ending or moved ions that keep their phase. The largest gain was 0.09 J/m², or 8% of their mean surface energy.", "The records give the forms so found, but a film with no such start may have missed as much.", "With hydrogen on the faces, the levels depend on which of several nearly tied arrangements is lowest. In 33 of our first 94 watered films with several forms, those within 0.1 eV of each other differed by over 0.5 eV in the vacuum's step, and by up to 1.9 eV, or 30% of an ionisation energy.", "In PBEsol, Quantum ESPRESSO's energies for each area differ from VASP's by 1.1% on average, in 82 of our bare films.", "On average over the 319 of our bare ZrO2 films that had both, one-shot HSE06 differs from self-consistent HSE06 by 0.2% in the energy for each area, +0.05 eV (+0.6%) in the ionisation energy and +0.12 eV (+2.4%) in the gap."], "doubts": ["Some of these results are doubtful; see the notes after them."], "thickness_at_the_crystal's_density_nm": 1.52, "r²SCAN+rVV10_phase": "Of the 48 bonds that its middle has as cut, it has broken 0, and it has made 0 new. As vectors they lie 0.22 Å from the crystal's. The coordination there is 7.3. So it has left its phase, as it was cut. Of the compound's crystals that we calculated, each turned and strained to fit, the nearest to its middle is tetragonal (P4₂/nmc), with the atoms a root-mean-square 0.04 Å off, and the next is cubic P-43m (the rhombohedral R3m phase before any strain), at 0.15 Å.", "energies": {"about": "The film's energy over that of its crystal and the gases, for the area of its two faces, so it's their mean. The cell takes up 4 H2O, as free molecules at 0 K.", "excess_energy_J_per_m2": {"r²SCAN+rVV10": -0.44, "r²SCAN": -0.482, "PBEsol": -0.501, "LDA": -0.848, "one-shot HSE06": -0.318, "HSE06": -0.316}, "the_compound's_usual_phase": "monoclinic (P2₁/c)", "the_film's_energy_over_that_phase's_crystal_and_the_gases_meV_per_cation": {"r²SCAN+rVV10": 20.0, "r²SCAN": 38.2, "PBEsol": 8.7, "LDA": -132.6, "one-shot HSE06": 89.0, "HSE06": 85.1}, "its_own_crystal's_part_of_that_meV_per_cation": {"r²SCAN+rVV10": 138.1, "r²SCAN": 167.6, "PBEsol": 143.3, "LDA": 94.9, "one-shot HSE06": 174.4, "HSE06": 169.9}, "coverage": "7.75 × (H2O taken up) per nm²", "energy_of_the_change_from_the_bare_film_eV": {"for": "each (H2O taken up)", "r²SCAN+rVV10": -2.51, "r²SCAN": -2.328, "PBEsol": -2.209, "LDA": -2.697, "one-shot HSE06": -2.089, "HSE06": -2.086, "methods_agree_on_the_sign": "yes"}}, "r²SCAN+rVV10_stress": {"about": "The film's stress beyond its crystal's, as the mean of its two faces. It's positive where a face would shrink, and x is along the cell's first axis.", "excess_stress_N_per_m": {"xx": -6.24, "yy": -3.05, "xy": 0.0}}, "levels_eV": {"the_top's_vacuum_over_the_bottom's": {"r²SCAN+rVV10": 0.04, "r²SCAN": 0.04, "PBEsol": 0.04, "LDA": 0.04, "HSE06": 0.04}, "about_the_edges": "Against the vacuum beside each face. The film's own edges are its last filled and first empty levels, wherever in the film they lie.", "the_film's_own_edges": {"r²SCAN+rVV10": {"top": {"ionisation_energy": 5.93, "electron_affinity": 1.43}, "bottom": {"ionisation_energy": 5.89, "electron_affinity": 1.39}, "gap": 4.5}, "one-shot HSE06": {"top": {"ionisation_energy": 6.69, "electron_affinity": 0.95}, "bottom": {"ionisation_energy": 6.65, "electron_affinity": 0.91}, "gap": 5.75}, "HSE06": {"top": {"ionisation_energy": 6.68, "electron_affinity": 1.04}, "bottom": {"ionisation_energy": 6.64, "electron_affinity": 1.0}, "gap": 5.64}}}, "r²SCAN+rVV10_structure": {"about": "Coordinations are Hoppe's effective ones, with their weighted bond lengths. An anion's charge is Bader's, with its hydrogens'. A face's anions are those down to 1.2 Å under its outer layer of cations.", "space_group_within_0.05_A": "P1", "its_cut_leaves_two_like_faces": true, "the_crystal": {"coordination": 8.0, "bond_A": 2.2, "bader_charge_e": 2.71, "anions": ["8 O on 4 cations at 2.20 Å, -1.36 e"]}, "layers_of_cations_from_the_top": {"coordination": [7.9, 6.6, 7.2, 7.3, 6.5, 7.9], "bond_A": [2.197, 2.139, 2.169, 2.172, 2.136, 2.199], "bader_charge_e": [2.71, 2.68, 2.69, 2.7, 2.68, 2.72]}, "spacings_between_them_A": [2.55, 2.547, 2.556, 2.547, 2.55], "their_changes_from_the_crystal's_percent": [0.4, 0.3, 0.6, 0.3, 0.4], "each_face's_anions_and_any_foreign_ones_inside": {"top": ["4 OH on 2 cations at 2.21 Å, -0.68 e"], "bottom": ["4 OH on 2 cations at 2.21 Å, -0.68 e"]}, "cell_A": [[5.08, 0.0, 0.0], [0.0, 5.08, 0.0], [0.0, 0.0, 30.9]], "fractional_positions": {"H": "0.7455 0.2297 0.7731; 0.2454 0.2467 0.7731; 0.0278 0.9360 0.7504; 0.5279 0.5401 0.7504; 0.9512 0.4620 0.2504; 0.5494 0.9619 0.2503; 0.2363 0.7447 0.2269; 0.2641 0.2448 0.2269", "O": "0.8235 0.1708 0.7465; 0.3235 0.3054 0.7464; 0.6677 0.6681 0.7429; 0.1676 0.8081 0.7429; 0.7081 0.2599 0.6672; 0.2082 0.2160 0.6671; 0.7844 0.7617 0.6654; 0.2844 0.7142 0.6654; 0.7925 0.2324 0.5829; 0.2924 0.2432 0.5827; 0.7076 0.7310 0.5823; 0.2076 0.7445 0.5822; 0.7075 0.2375 0.5004; 0.7928 0.7374 0.5002; 0.2077 0.2391 0.5001; 0.2926 0.7392 0.4999; 0.7925 0.2477 0.4183; 0.7081 0.7475 0.4182; 0.2916 0.2317 0.4176; 0.2089 0.7317 0.4176; 0.7152 0.2171 0.3350; 0.7854 0.7171 0.3349; 0.2174 0.2733 0.3331; 0.2831 0.7733 0.3331; 0.8231 0.3216 0.2575; 0.6774 0.8216 0.2575; 0.1796 0.6723 0.2541; 0.3209 0.1723 0.2540", "Zr": "0.4937 0.9809 0.7065; 0.9937 0.4950 0.7065; 0.5012 0.4863 0.6240; 0.0014 0.9888 0.6240; 0.4998 0.9867 0.5416; 0.9998 0.4880 0.5415; 0.5007 0.4877 0.4588; 0.0001 0.9880 0.4588; 0.4996 0.9876 0.3764; 0.0009 0.4878 0.3764; 0.5073 0.4980 0.2939; 0.9932 0.9981 0.2939"}}, "notes_on_the_results": {"doubts": ["This film has left the phase that it was cut from, so its values are those of what it became, and its energy for each area isn't that phase's surface energy. ", "The bare film keeps this phase only while its symmetry is held, and the ending's energy counts from that held film."]}, "run_times": ["a crystal's r²SCAN+rVV10 relaxation in VASP, with steps from PET-MAD, 2 runs (12 atoms): 330 to 446 s each on 8 vCPUs (Intel Xeon).", "a search of the faces with the learned potential PET-MAD, 5 runs (36 to 48 atoms): 231 to 398 s each on 16 vCPUs (AMD EPYC, Intel Xeon).", "a film's r²SCAN+rVV10 relaxation in VASP, with steps from PET-MAD, 12 runs (36 to 48 atoms): 321 to 2,292 s each on 16 vCPUs (AMD EPYC, Intel Xeon).", "relaxations with the learned potential PET-MAD, 3 runs (36 to 48 atoms): 47 to 80 s each on 8 vCPUs (AMD EPYC).", "a film's single points in VASP, in r²SCAN+rVV10, r²SCAN, PBEsol and the LDA, with Bader's charges by critic2, 2 runs (36 to 48 atoms): 496 to 917 s each on 16 vCPUs (AMD EPYC).", "a film's one-shot HSE06 single point in VASP, after one in r²SCAN+rVV10, 2 runs (36 to 48 atoms): 311 to 599 s each on 16 vCPUs (AMD EPYC).", "a film's HSE06 single point in VASP, after one in r²SCAN+rVV10, 2 runs (36 to 48 atoms): 1,996 to 2,371 s each on 32 vCPUs (AMD EPYC).", "a crystal's single points in VASP, in r²SCAN+rVV10, r²SCAN, PBEsol and the LDA, with Bader's charges by critic2, 2 runs (12 atoms): 178 to 314 s each on 8 vCPUs (AMD EPYC).", "a crystal's one-shot HSE06 single point in VASP, after one in r²SCAN+rVV10, 3 runs (12 atoms): 119 to 197 s each on 8 vCPUs (AMD EPYC).", "a crystal's HSE06 single point in VASP, after one in r²SCAN+rVV10 (12 atoms): 698 s on 16 vCPUs (AMD EPYC).", "a crystal's HSE06 single point in VASP, after one in r²SCAN+rVV10, 2 runs (12 atoms): 572 to 1,148 s each on 32 vCPUs (AMD EPYC, Intel Xeon).", "a crystal's r²SCAN+rVV10 relaxation in VASP, with steps from PET-MAD, 10 runs (12 to 24 atoms): 274 to 1,537 s each on 16 vCPUs (AMD EPYC, Intel Xeon).", "a crystal's single points in VASP, in r²SCAN+rVV10, r²SCAN, PBEsol and the LDA, with Bader's charges by critic2 (12 atoms): 179 s on 16 vCPUs (AMD EPYC).", "a molecule's r²SCAN+rVV10 relaxation in VASP, and its single points in the other functionals (3 atoms): 457 s on 16 vCPUs (AMD EPYC)."]}